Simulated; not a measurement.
{"formula": "MoFe3", "space_group": "P4/mmm", "property": "optical response and colour of a metal", "method": {"name": "r²SCAN", "program": "dft", "known_error": "In our tests on 21 metals, its reflectance near 633 nm missed the measured one by 4 percentage points in the median, but by 19 to 28 in copper, TiN and AuAl₂, and in an earlier test by 38 in VN."}, "notes": ["The spectrum is that of independent particles, without local fields or spin–orbit coupling. The free electrons' damping isn't calculated, but taken as 0.1 eV. The transitions between bands are smeared by 0.1 eV, and their lifetimes, which would smooth peaks and dips, are left out.", "A reflectance is a flat surface's at normal incidence, and the colour is that of its mirror reflection in daylight. They and ε are means over polarisations. The film is free-standing and has that mean ε, and the sunlight is AM1.5G. The sphere is far smaller than the wavelength, and a value for a range is a mean over photon energy. The dip is the lowest clear local minimum from 390 to 750 nm, and its place is only rough.", "These are the figures of the magnetic order that is given, and can change much with that order. The plasma energy and colour can be far off if the moments are false.", "The lowest plasmon is taken as the first energy at which ε₁ rises through zero with an ε₂ under 2, or under 5 if that zero is sharp. The strongest peak of energy loss can lie far higher. Over 8 eV ε₁ often grazes zero, so the plasmon can be many eV wide, and another zero could have counted. Its energy hasn't been tested against measurement.", "The remaining notes are on the crystal's structure and ground state.", "r²SCAN puts the magnetic metals Cr, Fe and Co too low in energy beside many of their compounds, so one that has been made can seem unstable, most of all where that element is among its competing phases.", "r²SCAN can give a metal moments that are too large, or that the real one lacks, and can choose the wrong order."], "structure": {"cell": {"a": 2.902, "c": 5.988}, "sites": [["Mo", "1a", 0, 0, 0], ["Fe", "1b", 0, 0, 0.5], ["Fe", "2h", 0.5, 0.5, 0.2661]], "relaxed_in": "r²SCAN", "starting_structure": "a calculated one from the Alexandria database"}, "values": {"unscreened_plasma_energy_of_free_electrons_eV": 5.05, "least_unscreened_plasma_energy_over_polarisations_eV": 4.84, "polarisation_of_plasmon_and_onset": "none, as they are those of the mean ε", "lowest_plasmon_eV": 9.87, "interband_onset_eV": null, "reflectance_percent": {"450 nm": 54, "550 nm": 57, "633 nm": 59, "650 nm": 59}, "permittivity_at_633_nm": {"ε1": -1.5, "ε2": 26}, "dip_in_reflectance": {"wavelength_nm": 460, "reflectance_percent": 54}, "interband_ε2": {"0.5 eV": 73, "0.75 eV": 63, "1 eV": 43, "1.25 eV": 36, "1.5 eV": 32, "2 eV": 25, "3 eV": 24, "5 eV": 9.2}, "plasmonic_quality_−ε1/ε2_at_633_nm": 0.06, "colour_CIELAB": {"L*": 80, "a*": 0, "b*": 2, "C*": 2}, "sunlight_absorbed_by_an_opaque_piece_percent": 37, "daylight_through_a_10_nm_film_percent": 18, "width_of_hyperbolic_range_eV": 0.0, "absorption_of_a_small_sphere_in_water_um2_per_um3": {"400 to 700 nm": 11, "700 to 1350 nm": 4.1}, "mean_interband_ε2_from_800_to_2500_nm": 48}, "ground_state": {"method": "r²SCAN", "program": "dft", "energy_above_hull_meV_per_atom": 99, "magnetic_order": "ferromagnetic"}, "notes_on_the_results": {"notes": ["The free electrons' plasma energy is 5.05 eV (5.1 across c and 4.8 along c). The mean ε₁ first rises through zero at 2.11 eV, but with an ε₂ of 25 that is too damped to count as a plasmon. The lowest zero that is sharp, or has little loss, is the plasmon at 9.87 eV.", "The mean ε₂ of the transitions between bands is already over 1 at 0.3 eV, the lowest energy that is looked at, so no onset is given. A clear window, in which it stays under 1 just above the plasmon, is looked for only where the plasmon lies under 5 eV.", "At 633 nm, by axis, ε is −2.7 + 28i across c and 0.85 + 22i along c. Depending on the polarisation, it reflects 61% across c and 54% along c, a contrast of 6 points by the unrounded values.", "The absorption of a small sphere of it in water has no strong, clear peak between 0.5 and 5 eV, but rises to 45 μm² per μm³ by 5 eV. The sphere's plasmon needs ε₁ near −3.5 and a small ε₂.", "From 1.91 eV to 3.09 eV, ε₁ is negative for one polarisation and positive for another. But to count as hyperbolic it has to be larger in size than ε₂ in both, and no such range is 0.05 eV wide. Within that stretch it comes nearest at 2.48 eV, where ε is −2.0 + 24i across c and 3.5 + 21i along c."]}, "run_times": {"this_property": ["r²SCAN single point with independent-particle optics (4 atoms, 4,096 k-points, 73 bands, k·p interpolation between the k-points, spin-polarised): 3.1 min on 4 vCPUs (Intel Xeon)."]}}